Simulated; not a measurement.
{"formula": "CsAt", "space_group": "Pm-3m", "property": "spin–orbit splittings at the band edges", "method": {"name": "r²SCAN with spin–orbit coupling", "program": "dft", "known_error": "In our tests on 11 semiconductors with no atom heavier than tellurium, r²SCAN's split-off energies were typically 5% under the measured ones (in Carrier and Wei, arXiv:cond-mat/0403409), while its gaps are usually too narrow, and its spin splittings have had only one test against measurement (Sakano et al., arXiv:1205.3005)."}, "notes": ["The bands, and so the gap, were made self-consistent with spin–orbit coupling, with no atom moved.", "The crystal has an inversion, which with time reversal keeps every level twofold, so no band's spins are split.", "The remaining notes are on the crystal's structure and ground state.", "Nearly all the compounds of At from which the hull is built are copies of like elements' compounds, so a missing competing phase is likelier than usual.", "Spin–orbit coupling, left out unless a result names it, is strong in At. In our r²SCAN tests it raised four astatides' formation energies by 0.2 eV per At atom, lowered KAtF₄'s by as much, and narrowed the astatides' gaps by up to 0.9 eV.", "The gap in r²SCAN+rVV10 is typically 20 to 30% too narrow, by our tests.", "With spin–orbit coupling a gap in r²SCAN+rVV10 is usually too narrow, so it needn't be nearer the real one than the gap without."], "values": {"r²SCAN_gap_without_the_coupling_eV": 3.65, "r²SCAN_gap_with_the_coupling_eV": 2.94, "valence_top_at": "Γ", "conduction_bottom_at": "Γ", "valence_spin_splitting_meV": 0, "valence_spin_splitting_coefficient_α_eV_Å": 0, "conduction_spin_splitting_meV": 0, "conduction_spin_splitting_coefficient_α_eV_Å": 0}, "structure": {"cell": {"a": 4.64}, "sites": [["Cs", "1a", 0, 0, 0], ["At", "1b", 0.5, 0.5, 0.5]], "relaxed_in": "r²SCAN+rVV10", "starting_structure": "a guess, made by putting other elements into another crystal's structure, with its cell estimated from like compounds, by learned potentials and a fit to DFT's volumes"}, "ground_state": {"method": "r²SCAN+rVV10", "program": "dft", "energy_above_hull_meV_per_atom": 0, "magnetic_order": "none"}, "notes_on_the_results": {"notes": ["Without the coupling, the valence edge at M has three levels within 1.03 eV. With it, the second pair of levels there lies 916 meV lower than the first, and the third 3.16 eV lower. The closest fit to one threefold level has a split-off energy of 2.58 eV. That doesn't count as a value, since levels so far apart may be unrelated, and fit by chance.", "Without the coupling, the conduction edge isn't a threefold level that lies clear of the other bands, so it gets no split-off energy."]}, "run_times": {"this_property": ["r²SCAN single point, 2 runs (2 atoms): 3 s (5×5×5 k-mesh) and 4 s (500 k-points) on 4 vCPUs (Intel Xeon).", "r²SCAN single point with band energies, 2 runs (2 atoms, 5×5×5 k-mesh): 2 s (bands at 36 k-points) and 3 s (bands at 6 k-points) on 4 vCPUs (Intel Xeon).", "r²SCAN+SOC single point with band energies (2 atoms, 5×5×5 k-mesh, with a search for the band edges over many further k-points): 40 s on 4 vCPUs (Intel Xeon).", "Together these used 3.5 vCPU-minutes."]}}